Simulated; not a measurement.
{"formula": "PrRh2Si2", "space_group": "I4/mmm", "property": "plasma frequency and Fermi velocity", "method": {"name": "r²SCAN", "program": "Our DFT code and BoltzTraP2 26.3.1", "known_error": "In our tests on 28 metals, its plasma frequencies missed the measured ones by 13% in the median and were mostly too high, most of all in the magnets Fe and FeSn, at 1.7 and 2.6 times the measured."}, "notes": ["BoltzTraP2 interpolated the bands from 264 irreducible k-points. The sums over the Fermi surface are at 300 K, without spin–orbit coupling. The plasma frequency is Drude's, unscreened. All electrons are taken to have one mean free path λ, which isn't calculated. Correlations that make electrons heavier are left out.", "The remaining notes are on the crystal's structure and ground state.", "Pr is calculated as trivalent, with its 4f electrons held in the core, so their moment and levels are left out. Its PAW file is pslibrary's, regenerated with an added f projector that was set by agreement with VASP."], "structure": {"cell": {"a": 4.1, "c": 10.219}, "sites": [["Pr", "2a", 0, 0, 0], ["Rh", "4d", 0, 0.5, 0.25], ["Si", "4e", 0, 0, 0.3728]], "relaxed_in": "r²SCAN", "starting_structure": "a calculated one from the Materials Project"}, "values": {"plasma_frequency_eV": 4.25, "rms_fermi_velocity_1e5_m_per_s": 4.66, "resistivity_times_mean_free_path_1e-16_ohm_m2": 15.0, "lowest_plasma_frequency_eV": 3.68, "highest_plasma_frequency_eV": 5.19, "resistivity_times_mean_free_path_along_best_axis_1e-16_ohm_m2": 11.2, "resistivity_times_mean_free_path_along_worst_axis_1e-16_ohm_m2": 18.0}, "ground_state": {"method": "r²SCAN", "program": "our DFT code", "energy_above_hull_meV_per_atom": 0, "magnetic_order_without_4f_moments": "none"}, "notes_on_the_results": {"notes": ["The plasma frequency is 3.68 eV in the ab plane and 5.19 along c, with a root mean square of 4.25. On their own k-mesh, these sums have 0.54 states per eV and atom at the Fermi level.", "The resistivity times λ is 18.0 × 10⁻¹⁶ Ω m² in the ab plane and 11.2 along c, with a harmonic mean of 15.0."]}, "run_times": {"this_property": ["Our DFT code, r²SCAN single point with band energies, 3 runs (5 atoms, 512 k-points): from 8 s (bands at 89 k-points) to 12 s (bands at 320 k-points) on 4 vCPUs (AMD EPYC), summing to 29 s.", "BoltzTraP2, band interpolation and Boltzmann transport, 2 runs (5 atoms, 6 bands): 8 s (89 irreducible k-points) and 8 s (264 irreducible k-points) on 4 vCPUs (AMD EPYC).", "Together these used 3.0 vCPU-minutes."]}}